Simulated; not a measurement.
{"formula": "NH4BePO4", "space_group": "Pna2_1", "property": "second-order optical susceptibility", "method": {"name": "r²SCAN perturbation theory to third order, for the electrons at low frequency with the ions held", "program": "The DFT code, with our own scripts for the figures over directions", "known_error": "In our tests on 17 crystals with gaps over 1.5 eV in r²SCAN, a main entry was typically 15% from the one measured with infrared light and at worst 3 times it, in NaNO₂, and small entries were far rougher."}, "notes": ["The response has local fields but no excitons, and keeps r²SCAN's own gap, which is about 5.9 eV on its k-mesh, though a mesh can miss the band edges.", "d is half of χ⁽²⁾, in Voigt's notation with x, y and z along a, b and c. Symmetry, and Kleinman's at low frequency, gives the entries that aren't listed, and all change sign in the inverted crystal.", "A powder's d is Kurtz and Perry's root mean square over orientations, which ignores phase matching. The largest d is a size, without its sign.", "Miller's ratio is the powder's d over the cube of the mean linear susceptibility.", "The groups that contain hydrogen are held in one orientation here. In a real crystal such groups often turn or are disordered, which can average their share of the effect away.", "The remaining notes are on the crystal's structure and ground state.", "The gap in r²SCAN is typically 20 to 30% too narrow, by our tests."], "values": {"powder_d_pm_per_V": 0.3, "largest_d_with_pump_and_harmonic_polarised_alike_pm_per_V": 0.42, "light_polarised_for_that_d": "at θ = 58° from z and φ = 90° from x", "d_pm_per_V": {"d32": 0.4, "d33": -0.26, "d31": 0.22}, "refractive_indices_for_light_polarised": {"along a": 1.584, "along b": 1.563, "along c": 1.568}, "miller_ratio_pm_per_V": 0.096}, "structure": {"cell": {"a": 8.721, "b": 8.588, "c": 4.936}, "sites": [["N", "4a", 0.0039, 0.1946, 0], ["H", "4a", 0.0068, 0.2938, 0.1146], ["H", "4a", 0.01, 0.2251, 0.8001], ["H", "4a", 0.0976, 0.8627, 0.5436], ["H", "4a", 0.0993, 0.1295, 0.0539], ["Be", "4a", 0.1748, 0.4072, 0.4858], ["P", "4a", 0.1841, 0.5855, 0.9862], ["O", "4a", 0.0104, 0.6076, 0.9929], ["O", "4a", 0.2328, 0.455, 0.1833], ["O", "4a", 0.2357, 0.5383, 0.6986], ["O", "4a", 0.2385, 0.2373, 0.5673]], "relaxed_in": "r²SCAN", "starting_structure": "a calculated one from the Materials Project"}, "ground_state": {"method": "r²SCAN", "program": "dft", "energy_above_hull_meV_per_atom": 0, "magnetic_order": "none"}, "run_times": {"this_property": ["r²SCAN DFPT Raman tensors and χ⁽²⁾ with their ground state (44 atoms, 16 k-points, 45-point k-mesh for the density and further k-points of its own for the field's response): 69 s on 16 vCPUs (AMD EPYC)."]}}